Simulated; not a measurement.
{"formula": "YPt3P", "space_group": "I4mm", "property": "relaxed structure and formation energy", "method": {"name": "r²SCAN", "program": "our DFT code", "known_error": "On compounds other than oxides and halides in our tests, it missed measured formation enthalpies by 0.06 eV per atom and volumes by 1.6% on average. Its competing phases and elements may have used any of our builds. Put on one zero, their energies agreed within 0.13 meV per atom in nine of ten, but about one magnetic run in fifty ended in another state."}, "notes": ["A learned potential took the relaxation's first steps, and DFT finished it. No distortion of lower symmetry was looked for, except any that an order of spins or orbitals brings, so the crystal may be unstable against one.", "The values with spin–orbit coupling rest on a further run, with no atom moved. All the others leave it out. In our tests on six compounds, our DFT code and VASP differed by 0.01 eV per atom on average in the coupling's effect on the formation energy.", "The hull is built from a list of measured and predicted phases of these elements, in the same method. Most of those were relaxed by a learned potential and then loosely by DFT, which in a few left the potential's cell as it was.", "In our tests the cohesive energies of 22 transition metals missed by 0.4 eV per atom on average, and a compound carries its elements' errors in proportion.", "The states at the Fermi level are averaged over about 0.1 eV.", "A label such as Pt1 counts that element's sites, in the structure's order.", "The formation energy is relative to hcp Y (ferromagnetic in r²SCAN, unlike the real metal; the moments lower that metal by about 40 meV per Y atom), fcc Pt and black P (measured enthalpies usually start from red P or else from white P, which lies higher)."], "values": {"formation_energy_eV_per_atom": -1.105, "energy_above_hull_meV_per_atom": 0, "cohesive_energy_eV_per_atom": 6.01, "band_gap_eV": 0.0, "states_at_fermi_level_per_eV_per_atom": 0.35, "unenhanced_sommerfeld_coefficient_mJ_per_K2_per_mol_of_atoms": 0.83, "density_g_per_cm3": 13.52, "volume_Å3_per_atom": 17.32, "magnetic_order": "none", "formation_energy_with_spin_orbit_eV_per_atom": -1.078, "band_gap_with_spin_orbit_eV": 0.0, "states_at_fermi_level_with_spin_orbit_per_eV_per_atom": 0.36, "dimensions_of_bonding": 3, "is_polar": true, "nearest_neighbours_Å": {"Pt–P": 2.23, "Y–Pt": 2.95}, "neighbours": {"Y": "12 Pt (4 at 2.95, 4 at 3.27 and 4 at 3.49 Å) and 4 P at 3.11 Å", "Pt1": "1 P at 2.23 Å, 4 Pt at 2.80 Å and 4 Y at 2.95 Å", "Pt2": "2 P at 2.36 Å (115° apart), 6 Pt (2 at 2.80 and 4 at 2.82 Å) and 4 Y (2 at 3.27 and 2 at 3.49 Å)", "P": "5 Pt (1 at 2.23 and 4 at 2.36 Å) and 4 Y at 3.11 Å"}, "shortest_distances_of_other_pairs_Å": {"Y–Y": 3.98}, "lowest_mixture_of_other_formulas": [{"formula": "Y2Pt6P3", "space_group": "I4_1/amd", "share_of_atoms": 0.55, "formation_energy_eV_per_atom": -1.087, "structure_is_by_analogy": true}, {"formula": "Y2Pt6P", "space_group": "R-3m", "share_of_atoms": 0.45, "formation_energy_eV_per_atom": -1.104, "structure_is_by_analogy": true}], "energy_above_that_mixture_meV_per_atom": -10}, "structure": {"cell": {"a": 3.981, "c": 10.926}, "sites": [["Y", "2a", 0, 0, 0], ["Pt", "2a", 0, 0, 0.418], ["Pt", "4b", 0, 0.5, 0.2374], ["P", "2a", 0, 0, 0.6216]], "relaxed_in": "r²SCAN", "before_relaxation": {"source": "a calculated one from the Alexandria database", "space_group": "I4mm", "cell": {"a": 4.01, "c": 10.991}, "sites": [["Y", "2a", 0, 0, 0], ["Pt", "2a", 0, 0, 0.4173], ["Pt", "4b", 0, 0.5, 0.2373], ["P", "2a", 0, 0, 0.6212]]}}, "notes_on_the_results": {"notes": ["Through its 4 P, Y shares edges with 4 Y, and corners with 4 Y (Y–P–Y 129°). That count leaves out Pt.", "Another structure of this formula, one built by analogy with a form of CePt₃B, in space group P4mm, lies 4 meV per atom below the crystal, which counts as a tie, and has nearly the same volume.", "The relaxed crystal is itself among the listed phases, one from Alexandria.", "No lower state came from starting with parallel spins."]}, "run_times": {"relaxation_and_ground_state": ["The learned potential PET-MAD, first guess at the structure, which DFT may not use (5 atoms): 14 s on 4 vCPUs (AMD EPYC).", "Our DFT code, r²SCAN single point, 5 runs (5 atoms): from 4 s (400 k-points, light settings) to 7 s (972 k-points) on 4 vCPUs (AMD EPYC), summing to 29 s.", "Our DFT code, r²SCAN relaxation (5 atoms, 512 k-points, 6 steps): 12 s on 4 vCPUs (AMD EPYC).", "Our DFT code, r²SCAN single point with band energies (5 atoms, 512 k-points, bands at 210 k-points): 11 s on 4 vCPUs (AMD EPYC).", "Our DFT code, r²SCAN single point with density of states (5 atoms, 243 k-points, 1,944-point k-mesh for the density of states): 10 s on 4 vCPUs (AMD EPYC).", "Our DFT code, r²SCAN+SOC single point with density of states (5 atoms, 243 k-points, 1,944-point k-mesh for the density of states): 12 s on 16 vCPUs (AMD EPYC).", "Together these used 8.3 vCPU-minutes."]}}